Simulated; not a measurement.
{"formula": "Ba2AgPuO6", "space_group": "C2/m", "property": "Bader charges", "method": {"name": "r²SCAN+U (U = 1 eV on Pu), with Bader's analysis of the density", "program": "our DFT code", "known_error": "In our tests on over 100 crystals, our DFT code's and VASP's mean charges of an element differed by 0.01 e in the median, and by about 0.3 e at most, in perchlorates, where our DFT code's match a calculation with all the electrons."}, "notes": ["A Bader charge is not an oxidation state: in a salt it's usually smaller, and in an alloy it also counts how the atoms share the space.", "Our own script averages the atoms' charges, and gives any maximum of the density on a bond between two like atoms of a non-metal or metalloid to those atoms.", "The values leave out spin–orbit coupling.", "The remaining notes are on the crystal's structure and ground state.", "With spin–orbit coupling a gap in r²SCAN+U is usually too narrow, so it needn't be nearer the real one than the gap without.", "r²SCAN+U can choose the wrong magnetic order, or give one to a crystal that really has none."], "caution": "The crystal's structure or ground state is in some doubt; see the notes after the results.", "values": {"mean_charges_e": {"Ag": 0.78, "Ba": 1.62, "Pu": 2.65, "O": -1.11}, "mean_basin_volumes_Å3": {"Ag": 16.3, "Ba": 23.8, "Pu": 12.8, "O": 13.9}}, "structure": {"cell": {"a": 10.541, "b": 6.022, "c": 6.191, "beta": 125.53}, "sites": [["Ag", "2a", 0, 0, 0], ["Ba", "4i", 0.2516, 0, 0.7468], ["Pu", "2d", 0, 0.5, 0.5], ["O", "4i", 0.2723, 0, 0.1997], ["O", "8j", 0.04, 0.266, 0.314]], "relaxed_in": "r²SCAN+U (U = 1 eV on Pu)", "starting_structure": "a calculated one from the Alexandria database"}, "ground_state": {"method": "r²SCAN+U", "program": "our DFT code", "energy_above_hull_meV_per_atom": 0, "magnetic_order": "antiferromagnetic"}, "notes_on_the_results": {"notes": ["The remaining notes are on the crystal's structure and ground state.", "The ground state's moments on plutonium are the spins alone, without the orbital moments that spin–orbit coupling brings. The real moments on plutonium, and their order, may be quite different, or they may vanish."]}, "run_times": {"this_property": ["Our DFT code, r²SCAN+U single point with Bader charges (20 atoms, 108 k-points, spin-polarised): 1.7 min on 16 vCPUs (Intel Xeon)."]}}